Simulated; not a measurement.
{"formula": "Sc8Sn", "space_group": "I4/mmm", "property": "a calculation that gave no result", "of": {"calculation": "magnetocrystalline anisotropy", "settings": {"functional": "r2SCAN", "self-consistent": false}}, "method": {"name": "magnetocrystalline anisotropy, for the crystal as relaxed in r²SCAN", "program": "dft"}, "notes": ["The remaining notes are on the crystal's structure and ground state.", "r²SCAN can give a metal moments that are too large, or that the real one lacks, and can choose the wrong order."], "caution": "The crystal's structure or ground state is in some doubt; see the notes after the results.", "structure": {"cell": {"a": 9.857, "c": 4.488}, "sites": [["Sc", "8h", 0.3401, 0.3401, 0], ["Sc", "8i", 0.329, 0, 0], ["Sn", "2a", 0, 0, 0]], "relaxed_in": "r²SCAN", "starting_structure": "a calculated one from the Alexandria database"}, "ground_state": {"method": "r²SCAN", "program": "dft", "energy_above_hull_meV_per_atom": 66, "magnetic_order": "antiferromagnetic", "kind_of_order_is_decided_in_this_method": false}, "notes_on_the_results": {"notes": ["The anisotropy is not settled, since the spins' response to spin–orbit coupling could not be solved.", "The remaining notes are on the crystal's structure and ground state.", "The magnetic order is undecided, since the lowest states are too close to rank with confidence."]}, "run_times": {"this_calculation": ["r²SCAN single point with force-theorem magnetic anisotropy, stopped by an error (18 atoms, 108 k-points, spin-polarised): 39 s on 16 vCPUs (AMD EPYC)."]}}